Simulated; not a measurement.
{"formula": "V2O5", "space_group": "Pmmn", "property": "point defect", "of": {"defect": "N on O's site", "site": ["O", "4e", 0.25, 0.1032, 0.4852]}, "method": {"name": "HSE06 supercell at one k-point, with the atoms relaxed from where r²SCAN+rVV10 left them after a search in PBEsol, and corrected for its size, with r²SCAN+rVV10's changes of energy in a larger supercell of 224 atoms", "program": "VASP 6.6.1, with our DFT code for the band gap and the permittivities, and pydefect 0.10.1 for the correction", "known_error": "Only two deep acceptors' levels were checked, which were 0.06 and 0.13 eV deeper than measured; those tests had no larger supercell and no relaxation in the hybrid."}, "notes": ["In such a compound of V, HSE06's gap may be too wide as well as too narrow, and the levels' depths err with it.", "The remaining notes are on the crystal's structure and ground state.", "A real form can lie above another if it is made at high pressure or temperature. DFT can also misrank two forms, as r²SCAN puts rutile above anatase, and hcp Co above bcc.", "In our tests on thirteen oxides of pentavalent V, the gap in r²SCAN was from 13% narrower than the measured one to 30% wider, and more often wider."], "caution": "Some of these results are doubtful; see the notes after them.", "values": {"host_band_gap_eV": 3.37, "stable_charges": null, "transition_levels": [{"charges": "+3/+2", "above_valence_band_eV": 1.27, "below_conduction_band_eV": 2.1}, {"charges": "+2/-1", "above_valence_band_eV": null, "below_conduction_band_eV": null}]}, "structure": {"origin_choice": 2, "cell": {"a": 3.535, "b": 11.564, "c": 4.222}, "sites": [["V", "4e", 0.25, 0.1018, 0.1118], ["O", "2a", 0.25, 0.25, 1.0064], ["O", "4e", 0.25, 0.1032, 0.4852], ["O", "4e", 0.25, 0.5687, 0.9962]], "relaxed_in": "r²SCAN+rVV10", "starting_structure": "a calculated one from the Materials Project"}, "ground_state": {"method": "r²SCAN+rVV10", "program": "our DFT code", "energy_above_hull_meV_per_atom": 13, "magnetic_order": "none"}, "notes_on_the_results": {"notes": ["Charges from +3 to −1 were calculated, in a supercell of 112 atoms whose images lie 11.0 Å apart. There, at one mean-value k-point, away from Γ, VASP relaxed 87 defect structures with PBEsol, and then, with r²SCAN+rVV10, the best at each charge that the defect held. A relaxation stops, often at its first step in the second functional, once it is predicted to gain under 4 meV more in the first or 8 meV in the second, and that gain is counted. One that runs out of steps may have up to 50 meV left. The size correction (after Kumagai and Oba) uses a static permittivity of 5 to 27 by axis. Each of three sites of O had its own search through the charges. The numbers here are for the site O2, on which the defect costs least in r²SCAN+rVV10, to within 0.05 eV, at a charge of +3.", "VASP then relaxed the perfect cell and five of the defect's structures in HSE06, on the same lattice but without dispersion forces. The perfect cell's atoms moved by up to 0.03 Å, which gained 0.61 eV, and the defect's structures were given the same moves beforehand. The valence-band top is the perfect cell's highest level, moved by r²SCAN's step from its k-point to the true top. The gap of 3.37 eV is HSE06's by our DFT code on r²SCAN's structure, plus the 0.11 eV by which relaxing widened it at the cell's k-point.", "The study in r²SCAN has these doubts. The closed shell at a charge of +1 came out unstable beside a stable open one, from whose structure it wasn't started. So a lower form or spin of it may have been missed, and its energy and levels aren't settled. The hybrid started only from its structures, so a level beside a charge of +1 isn't settled here either.", "With r²SCAN+rVV10, VASP also relaxed the states that are stable or nearly so in a larger supercell, of 224 atoms whose images lie 14.3 Å apart, and corrected them likewise. That changed their energies by +0.30 eV at +3, +0.15 eV at +2, +0.12 eV at +1, 0.00 eV at 0 and +0.01 eV at −1. HSE06 wasn't run in that cell, and its energies at those charges are given the same changes. A still larger cell might move a level by up to as much again, either way.", "As the Fermi level rises through the gap, the defect's charge seems to go from +3 to +2, then −1. (+3/+2) lies 1.27 eV above the valence-band top and 2.10 eV below the conduction-band bottom. (+2/−1) isn't settled: at a charge of +1, a further electron may well be held like the one before it, but this method can't show by how much. Whatever that state's energy, the charges +2 and 0 cross 2.96 eV above the valence-band top and 0.41 eV below the conduction-band bottom. The charge of −1 may not be stable at all, since the state at a charge of +1 may lie lower.", "Counting from the valence-band top, the study from r²SCAN+rVV10's energies, in HSE06's gap of 3.26 eV on r²SCAN's structure, has (+3/+2) at 2.12 eV; (+2/−1) at 2.27 eV. Not all of that study's levels are settled.", "At a charge of −1, it has 1 V at 1.56 Å, where O had 1 V at 1.55 Å. At a charge of +2, with one unpaired electron and 64% of the atoms' spin on two V, it has 1 O at 1.15 Å, where O had 1 V at 1.55 Å (of which 1 V is now 2.21 Å away), and lies 0.5 Å off the site, and one O atom has moved 3.8 Å off its site. At a charge of +3, it has 1 O at 1.16 Å, where O had 1 V at 1.55 Å (of which 1 V is now 2.11 Å away), and lies 0.7 Å off the site, and one O atom has moved 1.2 Å towards the defect's site.", "The defect's own relaxation in HSE06 gained 0.21 eV at +3, 1.08 eV at +2, 0.25 eV at +1, 0.01 eV at 0 and 0.02 eV at −1.", "Not every starting structure settled in the search for a distortion that traps an electron at a charge of +1, so a lower state at a charge of 0 may have been missed.", "The levels on the other sites are only for information, and are from r²SCAN+rVV10's energies in the first supercell, counted from HSE06's valence-band top. On O3 it costs 0.90 eV more in mid-gap, and has (+3/+2) at 1.75 eV; (+2/+1) at 1.95 eV; (+1/−1) at 2.15 eV. On O1 it costs 0.60 eV more in mid-gap, and has (+3/+2) at 1.82 eV; (+2/+1) at 2.21 eV; (+1/−1) at 2.22 eV.", "These further numbers aren't settled. By HSE06's own states, at +3, +2, +1, 0 and −1, (+2/−1) lies 0.78 eV below the conduction-band bottom, and (+2/+1) lies 0.10 eV inside the conduction band.", "No charge more positive than +3 was calculated, though it may reach one, so a level may be missing. Only the nearest neighbours are listed, so longer bonds may be left out. An element's sites are numbered in the order in which the structure lists them.", "The remaining notes are on the crystal's structure and ground state.", "The crystal's relaxation moved far from the starting structure.", "The crystal lies 13 meV per atom above another structure of this formula, one from our own calculations in space group P4/n."]}, "run_times": {"this_property": ["Our DFT code, r²SCAN single point, 2 runs (14 atoms): 8 s (48 k-points) and 14 s (224 k-points) on 4 vCPUs (AMD EPYC).", "Our DFT code, r²SCAN single point with band energies (14 atoms, 48 k-points, bands at 97 k-points): 6 s on 16 vCPUs (AMD EPYC).", "Our DFT code, r²SCAN single point with band energies, 3 runs (14 atoms): from 8 s (48 k-points, bands at 8 k-points) to 13 s (120 k-points, bands at 4 k-points) on 4 vCPUs (AMD EPYC), summing to 31 s.", "Our DFT code, HSE06 single point with band energies (14 atoms, 64 k-points, bands at 3 k-points): 50 s on 16 vCPUs (AMD EPYC).", "Our DFT code, r²SCAN DFPT Γ-point phonons, permittivity and Born charges with their ground state (14 atoms, 100 k-points, further k-points of its own for the field's response): 26 s on 16 vCPUs (AMD EPYC).", "pydefect, finite-size charge corrections, 99 runs: 2 to 5 s each on 4 vCPUs, summing to 5.2 min.", "Its runs, timed or not, include those on the perfect crystal, and the semilocal search for the defect's structures."]}}